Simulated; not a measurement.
{"material": "amorphous B₅₈Si₃₆C₆ at 2.074 g/cm³", "nominal_atomic_percent": {"B": 58.0, "C": 6.0, "Si": 36.0}, "how_its_cells_were_made": "Learned potentials (NEPs) cooled 6 melts of about 100 atoms (starting temperature 2200 to 2500 K) at 5.2 to 22 K/ps, at the stated density. Of several coolings of each, the amorphous one of lowest energy was annealed by the learned potential PET-MAD. The amorphous ones were 6 from NEP89. VASP, in r²SCAN+rVV10 without spin, then relaxed each glass's atoms at 0 K. Springs hindered gas molecules from forming while it was hot. The density is an input. So fast a quench leaves far more dangling bonds than a real film has, and the composition may really crystallise or unmix.", "cell": "Number 5 of 6. One cell's values scatter about the glass's.", "atoms_in_the_cell": {"B": 58, "C": 6, "Si": 36}, "structure": {"method": "A learned potential's quench, last relaxed in r²SCAN+rVV10 by our DFT code.", "cubic_cell_side_angstrom": 11.104, "positions_angstrom": {"B": [[6.42, 0.23, 6.19], [0.85, 10.13, 2.28], [1.12, 3.28, 6.75], [6.98, 7.45, 1.26], [9.8, 10.61, 4.23], [2.25, 8.53, 10.28], [1.0, 8.8, 3.36], [3.69, 10.18, 3.92], [6.83, 8.55, 7.32], [6.12, 9.68, 6.33], [7.78, 6.5, 11.09], [9.65, 7.56, 2.89], [1.12, 7.34, 10.63], [2.3, 6.92, 9.39], [5.93, 4.67, 1.44], [2.51, 8.94, 4.43], [2.82, 10.21, 5.55], [6.64, 5.17, 11.02], [4.62, 5.72, 1.96], [7.63, 5.52, 3.29], [9.06, 6.3, 9.94], [4.96, 7.25, 1.09], [7.51, 5.7, 1.51], [9.08, 5.94, 2.46], [0.04, 10.29, 0.77], [1.39, 0.19, 3.4], [10.87, 6.25, 2.21], [2.52, 9.61, 2.65], [0.83, 9.07, 11.01], [9.06, 4.94, 8.67], [8.3, 8.6, 2.02], [2.24, 6.86, 7.45], [7.09, 6.98, 7.57], [6.09, 5.61, 7.17], [5.72, 4.14, 7.9], [3.47, 0.56, 6.6], [8.57, 8.06, 7.27], [3.51, 10.0, 7.14], [8.61, 6.62, 4.12], [8.31, 8.37, 3.79], [4.51, 5.31, 7.93], [6.07, 6.96, 10.8], [3.75, 6.72, 8.48], [0.46, 6.22, 0.62], [4.92, 5.61, 0.24], [6.81, 8.39, 2.83], [9.63, 5.49, 5.12], [6.86, 7.06, 4.05], [4.08, 3.72, 8.38], [11.08, 7.3, 4.86], [8.16, 4.84, 4.78], [8.77, 6.53, 8.14], [5.09, 10.87, 7.16], [6.18, 6.4, 2.51], [7.24, 10.24, 5.14], [0.94, 9.53, 5.03], [1.39, 5.63, 10.43], [9.46, 8.78, 5.94]], "C": [[1.84, 1.57, 3.81], [11.05, 8.58, 5.87], [0.19, 10.26, 3.79], [0.04, 7.56, 3.28], [0.03, 5.81, 5.28], [8.69, 9.62, 4.78]], "Si": [[9.01, 10.34, 1.12], [8.53, 1.65, 2.11], [5.5, 7.84, 9.04], [5.68, 9.73, 3.91], [4.86, 3.11, 4.19], [9.48, 1.54, 4.34], [1.28, 5.26, 6.56], [2.1, 9.83, 8.67], [8.86, 9.93, 8.5], [2.1, 0.88, 9.63], [4.41, 1.47, 1.35], [0.72, 8.25, 7.56], [7.74, 1.77, 5.99], [0.67, 1.19, 0.35], [10.48, 3.5, 7.91], [7.23, 4.02, 9.41], [5.48, 10.27, 9.15], [8.11, 1.91, 9.9], [2.72, 2.25, 7.74], [5.76, 7.21, 5.8], [6.2, 2.74, 2.19], [10.01, 7.97, 9.04], [3.38, 8.07, 6.13], [3.47, 5.09, 9.96], [3.49, 8.91, 0.92], [9.85, 2.6, 0.28], [0.53, 2.67, 4.75], [10.53, 4.69, 10.3], [9.15, 1.39, 7.89], [7.57, 10.76, 10.27], [6.56, 3.9, 5.81], [0.67, 4.85, 3.69], [3.52, 1.11, 4.62], [3.99, 10.99, 10.82], [3.17, 4.55, 2.99], [2.28, 2.32, 2.05]]}}, "density": {"method": "It's an input.", "g_per_cm3": 2.07}, "pressure": {"method": "The static pressure at that density, in r²SCAN+rVV10 by our DFT code.", "known_error": "It was within 1.5 GPa of VASP's in 19 films. It depends on the quench, and isn't a prediction of a deposited film's stress.", "gpa": -9.6}, "thermal_conductivity": {"method": "Calculated by the harmonic theory of Allen and Feldman, in r²SCAN+rVV10 without spin, by our plane-wave PAW DFT code. That relaxed the cell's atoms again at its volume, to 0.003 eV/Å, and found its force constants by perturbation theory, at 500 eV and the k-point (¼, ¼, ¼). They were interpolated to 4×4×4 wavevectors. The long-ranged forces of the Born charges are left out in this cell, where the filled and empty levels at that k-point, which may be a defect's, lie within 0.5 eV, and the levels there are smeared by 0.05 eV. A mode's diffusivity sums its couplings to the others by the heat flux, and we gave that sum's delta function a Gaussian's standard deviation of 1.4 meV, which is four spacings of the lower half of the modes. The modes have Bose–Einstein statistics, and the structure is frozen at every temperature. Anharmonicity, the long free paths of sound waves, any electrons' heat and a film's interfaces are left out.", "known_error": "It failed its check, and can read far too low. For 17 films of silicon nitride, silicon and carbon at room temperature, it gave a median 0.7 of the measured value, and 0.4 to 1.0 for eight in ten. It told them apart no better than one constant does. Hydrogenated silicon came out at a third of the measured value, and a bulk diamond-like carbon at under a tenth. Three carbon films read 0.8 to 1.5 at room temperature, and 0.4 to 0.9 at 100 K.", "cautions": ["Some of these results are doubtful; see the notes after them."], "at_300_k_w_per_m_k": 0.795, "along_x_y_and_z_at_300_k_w_per_m_k": [0.879, 0.736, 0.771], "by_temperature_w_per_m_k": {"100 K": 0.404, "150 K": 0.572, "200 K": 0.679, "250 K": 0.749, "300 K": 0.795, "400 K": 0.851, "500 K": 0.881, "600 K": 0.899}, "notes_on_the_results": {"cautions": ["In this cell, halving or doubling the Gaussian changes the value at 100 K by 17%."]}}, "notes_on_the_results": {"remarks": ["The cells that count have small voids, as 2% of their volume lies over 2.5 Å from any atom."]}, "run_times": ["r²SCAN+rVV10 relaxation, perturbation theory and Allen–Feldman sums in our DFT code (100 atoms): 494 s on 16 vCPUs (AMD EPYC)."]}